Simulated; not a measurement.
{"formula": "Mn3InI8", "space_group": "R-3m", "property": "relaxed structure and formation energy", "method": {"name": "r²SCAN+U+rVV10 (U = 1.7 eV on Mn)", "program": "our DFT code", "known_error": "On oxides and halides with a U in our tests, it missed measured formation enthalpies by 0.03 eV per atom and volumes by 2% on average. Its competing phases and elements may have used any of our builds. Put on one zero, their energies agreed within 0.13 meV per atom in nine of ten, but about one magnetic run in fifty ended in another state."}, "notes": ["The values with spin–orbit coupling rest on a further run, with no atom moved and the spins started along c. All the others leave it out. In our tests on six compounds, our DFT code and VASP differed by 0.01 eV per atom on average in the coupling's effect on the formation energy.", "The hull is built from a list of measured and predicted phases of these elements, in the same method. Most of those were relaxed by a learned potential and then loosely by DFT, which in a few left the potential's cell as it was.", "The energies of the metals with a U, and of O₂, F₂ and Cl₂, each have a shift that is fitted to measured formation enthalpies.", "The states at the Fermi level are averaged over about 0.1 eV.", "A label such as I1 counts that element's sites, in the structure's order.", "The formation energy is relative to Mn's fitted energy, fcc In and solid I₂.", "Our list of phases has no other structure of this formula, so none was compared.", "r²SCAN+U+rVV10 can choose the wrong magnetic order, or give one to a crystal that really has none."], "caution": "Some of these results are doubtful; see the notes after them.", "values": {"formation_energy_eV_per_atom": -0.749, "energy_above_hull_meV_per_atom": 34, "band_gap_eV": 0.0, "states_at_fermi_level_per_eV_per_atom": 0.23, "unenhanced_sommerfeld_coefficient_mJ_per_K2_per_mol_of_atoms": 0.54, "density_g_per_cm3": 5.1, "volume_Å3_per_atom": 35.13, "magnetic_order": "ferromagnetic", "kind_of_order_is_decided_in_this_method": false, "net_moment_μB_per_formula_unit": 14.63, "formation_energy_with_spin_orbit_eV_per_atom": -0.733, "band_gap_with_spin_orbit_eV": 0.0, "states_at_fermi_level_with_spin_orbit_per_eV_per_atom": 0.23, "dimensions_of_bonding": 2, "is_polar": false, "nearest_neighbours_Å": {"Mn–I": 2.92, "In–I": 3.06}, "neighbours": {"Mn": "6 I (4 at 2.92 and 2 at 2.95 Å) [MnI₆ octahedron, angles 87 to 93°]", "In": "6 I at 3.06 Å [InI₆ octahedron]", "I1": "3 Mn at 2.95 Å", "I2": "2 Mn at 2.92 Å and 1 In at 3.06 Å"}, "lowest_mixture_of_other_formulas": [{"formula": "MnI2", "space_group": "P-3m1", "share_of_atoms": 0.75, "formation_energy_eV_per_atom": -0.848, "structure_is_from": "the Materials Project"}, {"formula": "In2I3", "space_group": "P2_12_12_1", "share_of_atoms": 0.139, "formation_energy_eV_per_atom": -0.566, "structure_is_by_analogy": true}, {"formula": "InI3", "space_group": "C2/m", "share_of_atoms": 0.111, "formation_energy_eV_per_atom": -0.614, "structure_is_by_analogy": true}], "energy_above_that_mixture_meV_per_atom": 34}, "structure": {"cell": {"a": 8.425, "c": 20.573}, "sites": [["Mn", "9d", 0.5, 0, 0.5], ["In", "3b", 0, 0, 0.5], ["I", "6c", 0, 0, 0.2474], ["I", "18h", 0.1589, 0.8411, 0.0841]], "relaxed_in": "r²SCAN+U+rVV10 (U = 1.7 eV on Mn)", "before_relaxation": {"source": "a calculated one from the Alexandria database", "space_group": "C2/m", "cell": {"a": 14.714, "b": 8.498, "c": 8.98, "beta": 123.76}, "sites": [["Mn", "2a", 0, 0, 0], ["Mn", "4e", 0.25, 0.25, 0], ["In", "2b", 0, 0.5, 0], ["I", "4i", 0.2411, 0, 0.2198], ["I", "4i", 0.2477, 0, 0.7757], ["I", "8j", 0.0119, 0.2359, 0.7756]]}}, "notes_on_the_results": {"notes": ["DFT reaches this structure both by itself and after a learned potential has taken the relaxation's first steps. No distortion of lower symmetry was looked for, except any that an order of spins or orbitals brings, so the crystal may be unstable against one.", "The crystal's relaxation began in space group C2/m with 12 atoms in the primitive cell, and ended within 0.03 Å of the higher symmetry of space group R-3m.", "Through its 6 I, Mn shares edges with 4 Mn and 2 In. Through its 6 I, In shares edges with 6 Mn.", "The strongest bonds, judged by their lengths, form layers, and the shortest contact between those is I–I at 4.16 Å.", "The magnetic order is undecided, since the lowest states are too close to rank with confidence.", "Occupations of the d shells' natural orbitals, out of 1 for each spin, with U = 1.7 eV on Mn: Mn, majority 1.00 × 5 and minority 0.11 × 2, 0.03, 0.02 × 2.", "The electrons with a U may settle in several states, and this is the lowest that a search found in this cell.", "Its Fermi level lies about 1.2 eV above a gap of about 0.5 eV, with 1 electron between them for every 12 atoms, and about 0.4 eV below a gap of about 1.0 eV, with 1 hole between them for every 12 atoms.", "The crystal comes out as a metal with its U, which suits insulators: a U favours moments, and an order of charges or orbitals that would open a gap can be missed."]}, "run_times": {"relaxation_and_ground_state": ["The learned potential PET-OMat, first guess at the structure, which DFT may not use (12 atoms): 7 s on 4 vCPUs (AMD EPYC).", "Our DFT code, r²SCAN+U+rVV10 single point, 6 runs (12 atoms, spin-polarised): from 24 s (16 k-points, light settings) to 53 s (24 k-points) on 4 vCPUs (Intel Xeon), summing to 3.8 min.", "Our DFT code, r²SCAN+U+rVV10 single point, 11 runs (spin-polarised, light settings): from 9 s to 46 s (both of those: 24 atoms, 32 k-points) on 16 vCPUs, summing to 4.1 min.", "Our DFT code, r²SCAN+U+rVV10 search for the lowest filling of the orbitals, 3 runs (12 atoms, spin-polarised, light settings): from 56 s (6 k-points) to 2.0 min (9 k-points) on 4 vCPUs (Intel Xeon), summing to 5.0 min.", "Our DFT code, r²SCAN+U+rVV10 relaxation, 9 runs (spin-polarised): from 18 s (12 atoms, 48 k-points, 2 steps) to 7.7 min (24 atoms, 60 k-points, 5 steps) on 16 vCPUs (Intel Xeon), summing to 20 min.", "Our DFT code, r²SCAN+U+rVV10 single point with band energies, 2 runs (12 atoms, 6×6×6 k-mesh, spin-polarised): 58 s (bands at 42 k-points) and 70 s (bands at 150 k-points) on 16 vCPUs (Intel Xeon).", "Our DFT code, r²SCAN+U+rVV10 single point with density of states (12 atoms, 48 k-points, 384-point k-mesh for the density of states, spin-polarised): 59 s on 16 vCPUs (Intel Xeon).", "Our DFT code, r²SCAN+U+rVV10+SOC single point with density of states (12 atoms, 48 k-points, 384-point k-mesh for the density of states): 2.5 min on 16 vCPUs (Intel Xeon).", "Together these used 8.6 vCPU-hours."]}}